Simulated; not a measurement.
{"formula": "Pb3ZrTi2O9", "space_group": "Pmm2", "property": "relaxed structure and formation energy", "method": {"name": "r²SCAN", "program": "dft", "known_error": "On oxides and halides in our tests, it missed measured formation enthalpies by 0.07 eV per atom and volumes by 1% on average. Its competing phases and elements may have used one too. Put on one zero, their energies agreed within 0.13 meV per atom in nine of ten, but about one magnetic run in fifty ended in another state."}, "notes": ["A learned potential took the relaxation's first steps, and DFT finished it. No distortion of lower symmetry was looked for, except any that an order of spins or orbitals brings, so the crystal may be unstable against one.", "The values with spin–orbit coupling rest on a further run, with no atom moved. All the others leave it out. In our tests on four compounds of Pb, formation energies lay 0.12 eV per atom below measured enthalpies on average without the coupling, and 0.03 below with it.", "The hull is built from a list of measured and predicted phases of these elements, in the same method. Most of those were relaxed by a learned potential and then loosely by DFT, which in a few left the potential's cell as it was.", "In our tests the cohesive energies of 22 transition metals missed by 0.4 eV per atom on average, and a compound carries its elements' errors in proportion.", "Without spin–orbit coupling, which lowers free atoms of Tl, Pb, Bi and Po, the cohesive energy is too high.", "A label such as Pb1 counts that element's sites, in the structure's order.", "The formation energy is relative to fcc Pb, ω-Zr (lower in r²SCAN than its usual form), ω-Ti (lower in r²SCAN than its usual form) and O₂ molecules.", "The relaxed crystal is itself among the listed phases, one from the Materials Project.", "The gap in r²SCAN is typically 20 to 30% too narrow, by our tests."], "caution": "Some of these results are doubtful; see the notes after them.", "values": {"formation_energy_eV_per_atom": -2.588, "energy_above_hull_meV_per_atom": 23, "cohesive_energy_eV_per_atom": 5.86, "band_gap_eV": 2.46, "gap_is_direct": false, "least_direct_gap_eV": 2.66, "density_g_per_cm3": 7.75, "volume_Å3_per_atom": 13.61, "magnetic_order": "none", "formation_energy_with_spin_orbit_eV_per_atom": -2.524, "band_gap_with_spin_orbit_eV": 2.44, "least_direct_gap_with_spin_orbit_eV": 2.64, "dimensions_of_bonding": 3, "is_polar": true, "nearest_neighbours_Å": {"Ti–O": 1.74, "Zr–O": 1.95, "Pb–O": 2.47}, "neighbours": {"Pb1": "8 O (2 at 2.47, 2 at 2.50 and 4 at 2.84 Å) [4 more O at 3.40 to 3.47 Å]", "Pb2": "8 O at 2.47 to 2.90 Å [3 more O at 3.40 to 3.45 Å]", "Zr": "6 O (5 at 1.95 to 2.12 and 1 at 2.41 Å) [ZrO₆ octahedron, uneven bonds, angles 77 to 103°]", "Ti": "5 O at 1.74 to 2.02 Å [TiO₅ square pyramid; 1 more O at 2.62 Å]", "O1": "2 Zr at 2.03 Å (155° apart) and 2 Pb at 2.54 Å", "O2 and O4": "2 Ti at 1.96 to 2.02 Å (154 to 157° apart) and 2 Pb at 2.47 to 2.50 Å", "O3": "2 Zr at 1.95 and 2.41 Å (180° apart) and 4 Pb at 2.90 Å", "O5": "1 Ti at 1.74 Å and 4 Pb (2 at 2.83 and 2 at 2.84 Å)", "O6": "1 Ti at 1.94 Å, 1 Zr at 2.12 Å (Ti–O–Zr 157°) and 2 Pb at 2.51 Å"}, "shortest_distances_of_other_pairs_Å": {"Pb–Ti": 3.38, "Pb–Zr": 3.45, "Ti–Ti": 3.83, "Pb–Pb": 3.83, "Zr–Zr": 3.97, "Zr–Ti": 3.98}, "lowest_mixture_of_other_formulas": [{"formula": "PbTiO3", "space_group": "P4mm", "share_of_atoms": 0.667, "formation_energy_eV_per_atom": -2.544, "structure_is_from": "the Materials Project"}, {"formula": "ZrO2", "space_group": "P2_1/c", "share_of_atoms": 0.2, "formation_energy_eV_per_atom": -3.742, "structure_is_from": "the Materials Project"}, {"formula": "PbO", "space_group": "P4/nmm", "share_of_atoms": 0.133, "formation_energy_eV_per_atom": -1.248, "structure_is_from": "the Materials Project"}], "energy_above_that_mixture_meV_per_atom": 23}, "structure": {"cell": {"a": 3.965, "b": 11.792, "c": 4.367}, "sites": [["Pb", "1a", 0, 0, 0], ["Pb", "2g", 0, 0.3251, 0.0011], ["Zr", "1d", 0.5, 0.5, 0.5586], ["Ti", "2h", 0.5, 0.1622, 0.5511], ["O", "1b", 0, 0.5, 0.6613], ["O", "1c", 0.5, 0, 0.6529], ["O", "1d", 0.5, 0.5, 0.1114], ["O", "2g", 0, 0.1625, 0.6438], ["O", "2h", 0.5, 0.163, 0.1517], ["O", "2h", 0.5, 0.3231, 0.6486]], "relaxed_in": "r²SCAN", "before_relaxation": {"source": "a calculated one from the Materials Project", "space_group": "Pmm2", "cell": {"a": 3.99, "b": 11.861, "c": 4.492}, "sites": [["Pb", "1a", 0, 0, 0], ["Pb", "2g", 0, 0.3248, 0.0021], ["Zr", "1d", 0.5, 0.5, 0.5605], ["Ti", "2h", 0.5, 0.1621, 0.554], ["O", "1b", 0, 0.5, 0.6709], ["O", "1c", 0.5, 0, 0.6585], ["O", "1d", 0.5, 0.5, 0.1224], ["O", "2g", 0, 0.1623, 0.6485], ["O", "2h", 0.5, 0.1629, 0.1631], ["O", "2h", 0.5, 0.3229, 0.6549]]}}, "notes_on_the_results": {"notes": ["Through its 8 O, Pb1 shares faces with 4 Pb, edges with 4 Ti, and corners with 4 Pb and 4 Ti. Through its 8 O, Pb2 shares faces with 4 Pb and 2 Zr, edges with 2 Ti, and corners with 4 Pb, 2 Zr and 2 Ti. Through its 6 O, Zr shares faces with 4 Pb, and corners with 4 Pb, 4 Zr (Zr–O–Zr 155 to 180°) and 2 Ti. Through its 5 O, Ti shares edges with 4 Pb, and corners with 4 Pb, 1 Zr and 3 Ti (Ti–O–Ti 154 to 157°).", "Another structure of this formula, one from the Materials Project in space group Cm, lies 2 meV per atom below the crystal, which counts as a tie, and has nearly the same volume.", "No moments survive from a start with parallel spins.", "The band gap is indirect, from the zone-boundary point k = (0, 0.5, 0) to the zone-boundary point k = (0, 0, 0.5). The least direct gap lies at the zone-boundary point k = (0, 0.5, 0). Here k is in the reciprocal axes of the conventional cell."]}, "run_times": {"relaxation_and_ground_state": ["r²SCAN single point, 3 runs (15 atoms): from 8 s (32 k-points) to 27 s (196 k-points) on 4 vCPUs, summing to 49 s.", "r²SCAN relaxation (15 atoms, 50 k-points, 6 steps): 25 s on 4 vCPUs (Intel Xeon 6975P-C).", "r²SCAN single point with band energies, 2 runs (15 atoms, 50 k-points): 33 s (bands at 91 k-points) and 33 s (bands at 45 k-points) on 4 vCPUs (Intel Xeon 6975P-C).", "r²SCAN+SOC single point with band energies (15 atoms, 32 k-points, bands at 12 k-points): 30 s on 4 vCPUs (Intel Xeon 6975P-C).", "Together these used 11 vCPU-minutes."]}}